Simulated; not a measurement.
{"formula": "SrAg12", "space_group": "I4/mmm", "property": "relaxed structure and formation energy", "method": {"name": "r²SCAN", "program": "dft", "known_error": "On alloys and other crystals with few anions or none in our tests, it missed measured formation enthalpies by 0.05 eV per atom and volumes by 1.5% on average. Its competing phases and elements may have used any of our builds. Put on one zero, their energies agreed within 0.13 meV per atom in nine of ten, but about one magnetic run in fifty ended in another state."}, "notes": ["A learned potential took the relaxation's first steps, and DFT finished it. No distortion of lower symmetry was looked for, except any that an order of spins or orbitals brings, so the crystal may be unstable against one.", "The hull is built from a list of measured and predicted phases of these elements, in the same method. Most of those were relaxed by a learned potential and then loosely by DFT, which in a few left the potential's cell as it was.", "In our tests the cohesive energies of 22 transition metals missed by 0.4 eV per atom on average, and a compound carries its elements' errors in proportion.", "The states at the Fermi level are averaged over about 0.1 eV.", "A label such as Ag1 counts that element's sites, in the structure's order.", "The formation energy is relative to fcc Sr (ferromagnetic in r²SCAN, unlike the real metal; the moments lower that metal by about 8 meV per Sr atom) and fcc Ag.", "Our list of phases has no other structure of this formula, so none was compared."], "structure": {"cell": {"a": 9.566, "c": 5.506}, "sites": [["Sr", "2a", 0, 0, 0], ["Ag", "8f", 0.25, 0.25, 0.25], ["Ag", "8i", 0.3539, 0, 0], ["Ag", "8j", 0.2781, 0.5, 0]], "relaxed_in": "r²SCAN", "before_relaxation": {"source": "a calculated one from the Alexandria database", "space_group": "I4/mmm", "cell": {"a": 9.719, "c": 5.529}, "sites": [["Sr", "2a", 0, 0, 0], ["Ag", "8f", 0.25, 0.25, 0.25], ["Ag", "8i", 0.3545, 0, 0], ["Ag", "8j", 0.2795, 0.5, 0]]}}, "values": {"formation_energy_eV_per_atom": -0.064, "energy_above_hull_meV_per_atom": 20, "cohesive_energy_eV_per_atom": 2.85, "band_gap_eV": 0.0, "states_at_fermi_level_per_eV_per_atom": 0.3, "unenhanced_sommerfeld_coefficient_mJ_per_K2_per_mol_of_atoms": 0.7, "density_g_per_cm3": 9.11, "volume_Å3_per_atom": 19.38, "magnetic_order": "none", "dimensions_of_bonding": 3, "is_polar": false, "nearest_neighbours_Å": {"Ag–Ag": 2.75, "Sr–Ag": 3.39}, "neighbours": {"Sr": "20 Ag (4 at 3.39, 8 at 3.48 and 8 at 3.65 Å)", "Ag1": "10 Ag (2 at 2.75, 4 at 2.77 and 4 at 2.93 Å) and 2 Sr at 3.65 Å [icosahedron]", "Ag2": "13 Ag at 2.79 to 3.39 Å and 1 Sr at 3.39 Å", "Ag3": "10 Ag (4 at 2.77, 4 at 3.00 and 2 at 3.03 Å) and 2 Sr at 3.48 Å [distorted icosahedron]"}, "lowest_mixture_of_other_formulas": [{"formula": "Ag", "share_of_atoms": 0.538}, {"formula": "SrAg5", "space_group": "P6/mmm", "share_of_atoms": 0.462, "formation_energy_eV_per_atom": -0.181, "structure_is_from": "the Materials Project"}], "energy_above_that_mixture_meV_per_atom": 20}, "notes_on_the_results": {"notes": ["The relaxed crystal is itself among the listed phases, one from Alexandria.", "No lower state came from starting with parallel spins."]}, "run_times": {"relaxation_and_ground_state": ["The learned potential PET-MAD, first guess at the structure, which DFT may not use (13 atoms): 16 s on 4 vCPUs (AMD EPYC).", "r²SCAN single point, 5 runs (13 atoms): from 14 s (160 k-points, light settings) to 24 s (160 k-points, spin-polarised, light settings) on 4 vCPUs, summing to 1.7 min.", "r²SCAN relaxation (13 atoms, 160 k-points, 4 steps): 10 s on 16 vCPUs (AMD EPYC).", "r²SCAN single point with band energies (13 atoms, 160 k-points, bands at 94 k-points): 53 s on 4 vCPUs (Intel Xeon Platinum 8375C).", "Together these used 14 vCPU-minutes."]}}